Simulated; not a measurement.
{"formula": "Sc3Pt7Si4", "space_group": "C2/m", "property": "optical response and colour of a metal", "method": {"name": "r²SCAN", "program": "dft", "known_error": "In our tests on 21 metals, its reflectance near 633 nm missed the measured one by 4 percentage points in the median, but by 19 to 28 in copper, TiN and AuAl₂, and in an earlier test by 38 in VN."}, "notes": ["The spectrum is that of independent particles, without local fields or spin–orbit coupling. The free electrons' damping isn't calculated, but taken as 0.1 eV. The transitions between bands are smeared by 0.1 eV, and their lifetimes, which would smooth peaks and dips, are left out.", "A reflectance is a flat surface's at normal incidence, and the colour is that of its mirror reflection in daylight. They and ε are means over polarisations. The film is free-standing and has that mean ε, and the sunlight is AM1.5G. The sphere is far smaller than the wavelength, and a value for a range is a mean over photon energy.", "The lowest plasmon is taken as the first energy at which ε₁ rises through zero with an ε₂ under 2, or under 5 if that zero is sharp. The strongest peak of energy loss can lie far higher. Over 8 eV ε₁ often grazes zero, so the plasmon can be many eV wide, and another zero could have counted. Its energy hasn't been tested against measurement."], "structure": {"cell": {"a": 15.019, "b": 3.904, "c": 9.152, "beta": 124.03}, "sites": [["Sc", "2a", 0, 0, 0], ["Sc", "4i", 0.329, 0, 0.3335], ["Pt", "2c", 0, 0, 0.5], ["Pt", "4i", 0.1689, 0, 0.4225], ["Pt", "4i", 0.3048, 0, 0.9579], ["Pt", "4i", 0.4917, 0, 0.7323], ["Si", "4i", 0.112, 0, 0.8255], ["Si", "4i", 0.3309, 0, 0.731]], "relaxed_in": "r²SCAN", "starting_structure": "a calculated one from the Alexandria database"}, "values": {"unscreened_plasma_energy_of_free_electrons_eV": 2.91, "least_unscreened_plasma_energy_over_polarisations_eV": 2.24, "polarisation_of_plasmon_and_onset": "in the direction in which the crystal conducts best", "lowest_plasmon_eV": 19.82, "interband_onset_eV": null, "reflectance_percent": {"450 nm": 48, "550 nm": 49, "633 nm": 48, "650 nm": 48}, "permittivity_at_633_nm": {"ε1": 6.4, "ε2": 19}, "interband_ε2": {"0.5 eV": 43, "0.75 eV": 42, "1 eV": 32, "1.25 eV": 26, "1.5 eV": 21, "2 eV": 19, "3 eV": 15, "5 eV": 9.0}, "colour_CIELAB": {"L*": 75, "a*": 0, "b*": 1, "C*": 1}, "sunlight_absorbed_by_an_opaque_piece_percent": 47, "daylight_through_a_10_nm_film_percent": 24, "width_of_hyperbolic_range_eV": 0.0, "absorption_of_a_small_sphere_in_water_um2_per_um3": {"400 to 700 nm": 13, "700 to 1350 nm": 5.5}, "mean_interband_ε2_from_800_to_2500_nm": 33}, "ground_state": {"method": "r²SCAN", "program": "dft", "energy_above_hull_meV_per_atom": 27, "magnetic_order": "none"}, "notes_on_the_results": {"notes": ["The free electrons' plasma energy is 2.91 eV (3.2 along b, 3.2 at 7° from a and 2.2 nearly perpendicular to the ab plane). The plasmon is given for light polarised in the direction in which the crystal conducts best. That polarisation's ε₁ first rises through zero at 0.48 eV, but with an ε₂ of 39 that is too damped to count as a plasmon. The lowest zero that is sharp, or has little loss, is the plasmon at 19.82 eV.", "For light polarised in the direction in which the crystal conducts best, the ε₂ of the transitions between bands is already over 1 at 0.3 eV, the lowest energy that is looked at, so no onset is given. A clear window, in which it stays under 1 just above the plasmon, is looked for only where the plasmon lies under 5 eV.", "At 633 nm, depending on the polarisation, the reflectance runs from 44 to 52%, a contrast of 8 points.", "The absorption of a small sphere of it in water has no strong, clear peak between 0.5 and 5 eV, but rises to 51 μm² per μm³ by 5 eV. The sphere's plasmon needs ε₁ near −3.5 and a small ε₂.", "From 3.20 eV to 5.30 eV, ε₁ is negative for one polarisation and positive for another, and that is the widest of several such stretches. But to count as hyperbolic it has to be larger in size than ε₂ in both, and no such range is 0.05 eV wide. Within that stretch it comes nearest at 3.96 eV, where ε is −1.3 + 11i along b and 1.8 + 11i at 53° from c."]}, "run_times": {"this_property": ["r²SCAN single point with independent-particle optics (14 atoms, 288 k-points, 206 bands, k·p interpolation between the k-points): 78 s on 16 vCPUs (AMD EPYC)."]}}